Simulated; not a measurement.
{"formula": "BaAg2TiF8", "space_group": "P2/m", "property": "Seebeck coefficient against doping and temperature", "of": {"carriers": "electrons"}, "method": {"name": "Boltzmann equation at a constant relaxation time, on HSE06's bands with spin–orbit coupling, as our own script fitted them to its levels and r²SCAN's", "program": "The DFT code and BoltzTraP2 26.3.1", "known_error": "In our only tests with gaps over 1 eV in r²SCAN, on three oxides and TiCoSb, whose gaps reach 2.2 eV, it fell short of all 14 measured coefficients, typically by a third."}, "notes": ["BoltzTraP2 interpolated the bands from 86 k-points that symmetry leaves distinct, and misses further points near the edges by about 1 meV.", "Each mass is that of one parabolic band with as many electrons and the same conductivity or Seebeck coefficient.", "The values without an axis are for grains of all orientations side by side. In so low a symmetry the axes are the conductivity's principal ones, which are found anew at each doping and temperature.", "While one sign of carrier conducts, the coefficient depends on how the relaxation time changes with energy, and not on its length. The second set of values has scattering in proportion to the density of states, which in doped crystals missed measurements by more, nearly always falling short, and sometimes had the wrong sign.", "Doping only moves the Fermi level in the static crystal's bands, which is crude at 10²¹ per cm³. Phonon drag and polarons are left out, and whether the crystal can be so doped or so heated isn't calculated.", "The remaining notes are on the crystal's structure and ground state.", "r²SCAN puts Cu's and Ag's filled d levels too high, so such a compound's gap is typically 1 to 2 eV too narrow, and can close."], "caution": "Some of these results are doubtful; see the notes after them.", "structure": {"cell": {"a": 4.525, "b": 7.607, "c": 5.509, "beta": 96.06}, "sites": [["Ag", "2i", 0, 0.2541, 0], ["Ba", "1g", 0.5, 0, 0.5], ["Ti", "1h", 0.5, 0.5, 0.5], ["F", "2m", 0.0209, 0, 0.7538], ["F", "2n", 0.1547, 0.5, 0.2824], ["F", "4o", 0.3648, 0.3182, 0.6931]], "relaxed_in": "r²SCAN", "starting_structure": "a calculated one from the Alexandria database"}, "values": {"net_doping_per_cm3": [1e+18, 1e+19, 1e+20, 1e+21], "seebeck_coefficient_microvolt_per_K": {"300 K": [-709, -511, -315, -136], "600 K": [-799, -600, -402, -208], "900 K": [-838, -640, -441, -244]}, "seebeck_coefficient_with_scattering_by_density_of_states_microvolt_per_K": {"300 K": [-632, -434, -238, -62], "600 K": [-735, -537, -339, -144], "900 K": [-787, -589, -391, -193]}, "seebeck_coefficient_by_axis_microvolt_per_K": {"best conducting": {"300 K": [-719, -521, -325, -144], "600 K": [-802, -603, -405, -210], "900 K": [-841, -642, -444, -247]}, "second": {"300 K": [-704, -506, -309, -127], "600 K": [-802, -604, -406, -214], "900 K": [-845, -647, -449, -252]}, "third": {"300 K": [-698, -500, -305, -136], "600 K": [-786, -588, -390, -194], "900 K": [-819, -621, -422, -223]}}, "conductivity_over_relaxation_time_1e18_per_ohm_m_s": {"300 K": [0.0032, 0.032, 0.31, 2.4], "600 K": [0.0015, 0.015, 0.15, 1.3], "900 K": [0.00091, 0.0091, 0.09, 0.83]}, "conductivity_over_relaxation_time_by_axis_1e18_per_ohm_m_s": {"best conducting": {"300 K": [0.0041, 0.041, 0.4, 3.3], "600 K": [0.002, 0.02, 0.2, 1.8], "900 K": [0.0012, 0.012, 0.12, 1.1]}, "second": {"300 K": [0.0033, 0.033, 0.32, 2.4], "600 K": [0.0015, 0.015, 0.15, 1.3], "900 K": [0.00095, 0.0095, 0.094, 0.87]}, "third": {"300 K": [0.0022, 0.022, 0.21, 1.6], "600 K": [0.00096, 0.0096, 0.094, 0.82], "900 K": [0.00054, 0.0054, 0.054, 0.49]}}, "fermi_level_above_the_conduction_band_bottom_eV": {"300 K": [-0.15, -0.1, -0.03, 0.04], "600 K": [-0.39, -0.27, -0.15, -0.02], "900 K": [-0.64, -0.46, -0.28, -0.1]}, "conductivity_mass_in_electron_masses": {"300 K": [8.7, 8.8, 9.0, 12], "600 K": [19, 19, 19, 22], "900 K": [31, 31, 31, 34]}, "seebeck_mass_in_electron_masses": {"300 K": [5.3, 5.3, 5.3, 5.3], "600 K": [5.3, 5.3, 5.3, 5.1], "900 K": [4.8, 4.8, 4.8, 4.6]}, "highest_power_factor_over_relaxation_time_1e10_W_per_m_K2_s": {"300 K": 4.8, "600 K": 5.6, "900 K": 4.9}, "doping_at_that_power_factor_per_cm3": {"300 K": 6e+20, "600 K": 1e+21, "900 K": 1e+21}, "seebeck_coefficient_at_that_power_factor_microvolt_per_K": {"300 K": -175, "600 K": -208, "900 K": -244}, "gap_of_these_bands_eV": 3.68}, "ground_state": {"method": "r²SCAN", "program": "dft", "energy_above_hull_meV_per_atom": 79, "magnetic_order": "none"}, "notes_on_the_results": {"notes": ["The electrons are so heavy that they may hop rather than move in bands, which the calculation assumes.", "The bands are r²SCAN's, corrected by a fit to HSE06's own levels at 41 k-points. Near the edges the fit misses a point that is left out of it by about 2 meV, on average.", "The bands have a gap of 3.68 eV, against a gap of 2.14 eV in r²SCAN with spin–orbit coupling.", "Within 0.3 eV of their bottom, the conduction bands have minima at the zone-boundary point k = (0.5, 0, −0.5) (one valley), at Γ (one valley, 0.07 eV higher), at the zone-boundary point k = (0.5, 0.5, 0) (one valley, 0.15 eV higher) and at the zone-boundary point k = (0.5, 0, 0) (one valley, 0.20 eV higher). Here k is in the reciprocal axes of the conventional cell. Valleys with a barrier of under 15 meV between them count as one.", "The highest power factor is sought among the dopings of 10¹⁷ to 10²¹ per cm³ that give the coefficient the carriers' own sign, and leave the Fermi level within 0.5 eV of the gap. At 600 and 900 K it is still rising at one of those limits."]}, "run_times": {"this_property": ["r²SCAN+SOC single point with band energies, 4 runs (12 atoms, 48 k-points): from 5 s (bands at 11 k-points) to 38 s (bands at 70 k-points) on 16 vCPUs, summing to 94 s.", "Gaussian-process model of a hybrid's correction to the bands, 3 runs: 1 s each on 4 vCPUs (Intel Xeon), summing to 3 s.", "HSE06+SOC single point with band energies, 2 runs (12 atoms, 24 k-points, light settings): 56 s (bands at 12 k-points) and 1.9 min (bands at 18 k-points) on 16 vCPUs (Intel Xeon).", "BoltzTraP2, band interpolation and Boltzmann transport (12 atoms, 10 bands, 86 irreducible k-points): 5 s on 4 vCPUs (Intel Xeon).", "BoltzTraP2, band interpolation and search for valleys (12 atoms, 10 bands, 86 irreducible k-points): 2 s on 4 vCPUs (Intel Xeon).", "Together these used 71 vCPU-minutes."]}}